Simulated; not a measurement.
{"formula": "V4WMn3", "space_group": "P4/mmm", "property": "magnetic moments under pressure", "method": {"name": "r²SCAN, from cells of slightly less and more volume with the shape and atoms relaxed, at 0 K", "program": "dft", "known_error": "In our tests of r²SCAN on three strongly magnetic metals, the net moment's fall with pressure was within 12% of the measured one in two of them, but three times too small in YFe₂, and in 29 crystals whose d ln m/d ln V was 1 or more, another meta-GGA found no magnetic order in half, and typically differed by a factor of two in the rest."}, "notes": ["r²SCAN can give V, Cr or Mn moments that are too large, or that the real metal lacks, and may then make it far too soft. In one test, on ten metals in which a third or more of the atoms were of those elements and had at least 1 μB, three bulk moduli were 24 to 43% below the measured ones, and the rest within 18%.", "The values leave out spin–orbit coupling.", "The remaining notes are on the crystal's structure and ground state.", "r²SCAN can give a metal moments that are too large, or that the real one lacks, and can choose the wrong order.", "r²SCAN's large moments on V made several metals' volumes over 5% too large in our tests."], "values": {"log_moment_slope_with_log_volume": 2.19, "hydrostatic_bulk_modulus_GPa": 114}, "structure": {"cell": {"a": 3.01, "c": 11.98}, "sites": [["V", "2g", 0, 0, 0.1286], ["V", "2g", 0, 0, 0.3761], ["W", "1c", 0.5, 0.5, 0], ["Mn", "1d", 0.5, 0.5, 0.5], ["Mn", "2h", 0.5, 0.5, 0.2552]], "relaxed_in": "r²SCAN", "starting_structure": "a calculated one from the Alexandria database"}, "ground_state": {"method": "r²SCAN", "program": "dft", "energy_above_hull_meV_per_atom": 23, "magnetic_order": "antiferromagnetic"}, "notes_on_the_results": {"notes": ["With 2% less and more volume (steps of 0.02 in ln V), and the shape and atoms relaxed, in the same magnetic order, the pressure changes by +2.36 and −2.22 GPa, which is a bulk modulus of 114 GPa. Each 1% of volume changes a by 0.36% and c by 0.29%.", "The integral of the spin density's size, which is 2.04 μB per atom, changes by −4.59% when squeezed and by +4.18% when stretched, so d ln m/d ln V is 2.19."]}, "run_times": {"this_property": ["r²SCAN relaxation in a fixed cell, 5 runs (16 atoms, 512 k-points, spin-polarised): from 38 s (1 step) to 1.8 min (4 steps) on 16 vCPUs, summing to 5.9 min."]}}